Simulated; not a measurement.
{"step": "(CH3)3CNH2* → CH3C(CH2)(CH3)NH2* + H*", "face": "W(110)", "about": "Part of a network of reactions for the thermal atomic layer deposition of W on itself. The slab was cut from the crystal at rev-vdW-DF2's lattice (a = 3.172 Å), and is 6.7 Å thick, with its lowest 50% of atoms held. In rev-vdW-DF2's tests of this slab with Cl, CO and an adatom, a finer k-mesh than the energies' moved an energy of adsorption by up to 0.04 eV (2.1%), a wider cell (where the site was the same) by 0.010 eV (0.5%), and more held layers by 0.02 eV (0.8%), where the percentages are of those energies' mean size.", "method": "Plane-wave PAW DFT in our DFT code. rev-vdW-DF2 made the structures and vibrations, from starts that learned potentials proposed, and r²SCAN+rVV10, optB88-vdW and RPBE are single points on those structures. optB88-vdW is close kin to rev-vdW-DF2, so their agreement shows little, and RPBE has no dispersion, so it binds large fragments too weakly. A star marks what is adsorbed. Each fragment is alone in its cell on a clean face, where a film that grows is crowded and rough. Energies are electronic, with no zero-point energy unless they say so. The slab is W64, with its lowest 32 atoms held, in a cell of 1.14 nm² by 25 Å, with a dipole correction. Its k-mesh is 3×3 for structures and 3×3 for energies, which are extrapolated from a Gaussian smearing of 0.2 eV. Each energy had a search for lower electronic states. rev-vdW-DF2's also tested for a magnet, and the other methods have spin only where it found one. Wavenumbers are with the slab held still, so by the reduced mass the stretch of a bond to one of its atoms is too low, by up to about half where that atom is much the lighter. Reactants and products are each at their lowest found, and apart, from runs that aren't among those timed here. Free molecules and solids were relaxed in rev-vdW-DF2 too, in cells and meshes of their own, and each method has one cutoff for them and the slab. Atoms count as bonded within 1.22 times the sum of their covalent radii plus 0.1 Å, and hollows of different stacking aren't told apart.", "search": "The learned potential PET-MAD began 18 scans and 40 guesses with the bonds half made, and refined the lowest, which it also tried at 24 other places. Another learned potential climbed from 32 copies of the lowest tops. DFT tried 4 of the lowest paths, and a lower one may exist. Moves between sites and conformers are taken to be faster than the step. One calculator jumped between all these structures, which is the likely cause of any warning on its trajectory's energy.", "known_errors": ["Against 15 barriers of small molecules on Ru, Rh, Ir and NiAl, derived from measurements (three are those of functionals that match molecular beams, one of them RPBE), the mean absolute error was 0.41 eV (46% of the mean size) in rev-vdW-DF2, 0.50 (55%) in r²SCAN+rVV10, 0.35 (39%) in optB88-vdW and 0.16 (18%) in RPBE. On average rev-vdW-DF2 put the 7 from the gas 0.56 eV (77%) too low, the 5 splittings on the surface 0.29 eV (31%) too low and the 3 recombinations 0.28 eV (22%) too high. In rev-vdW-DF2, 29 differences between them of over 0.2 eV (0.87 on average) were 58% off, and 86% had the right sign. So rev-vdW-DF2 missed our pass mark (0.2 eV and 25%, with differences under 50% off and 85% right in sign). RPBE met it. Trends between faces are barely tested. No measured case had a halogen, a precursor or a large ligand, or was on Mo or a silicide.", "A random 162 steps were searched again on PET-MAD alone, about three times as hard and from another seed. In rev-vdW-DF2 its top was over 0.1 eV lower (about 14% of a typical barrier) in 24, and that much higher in 11. Only 10 of the lower ones were converged saddles that lead to the products, and those were at most 0.5 eV lower.", "As a test of the program alone, VASP made r²SCAN+rVV10 single points on the same structures for 1099 steps of smaller fragments without spin. Its barriers differed from our DFT code's by a mean 0.004 eV (0.6% of their mean size), and by at most 0.03."], "outcome": "The top is a saddle that was converged on DFT's forces, with a negative curvature along its mode. DFT relaxations from its two sides gave the structures before and after it. Those could stop at 0.05 eV/Å, so either may be a shelf and no true minimum.", "top_above_the_reactants_eV": {"rev-vdW-DF2": 0.59, "r²SCAN+rVV10": 0.58, "optB88-vdW": 0.68, "RPBE": 0.79, "range": "0.21 eV, 32% of their mean size (0.10 eV without RPBE)"}, "top_above_the_free_molecule_eV": {"rev-vdW-DF2": -0.83, "r²SCAN+rVV10": -1.02, "optB88-vdW": -0.78, "RPBE": 0.36, "range": "1.38 eV, 185% of their mean size (0.24 eV without RPBE)", "signs": "differ, but only by RPBE's"}, "reaction_energy_eV": {"rev-vdW-DF2": -0.66, "r²SCAN+rVV10": -0.83, "optB88-vdW": -0.55, "RPBE": -0.38, "range": "0.45 eV, 74% of their mean size (0.28 eV without RPBE)", "signs": "agree"}, "rates": {"about": "By transition-state theory, at kT/h over the highest in free energy of the top and the two sides, with no tunnelling, diffusion or count of equivalent paths. Where two fragments meet, a constant is per site, and is to be multiplied by both coverages. The adsorbate's atoms vibrate harmonically on a rigid slab, with imaginary modes and those under 50 cm⁻¹ raised to that, which understates the entropy of what is loosely bound.", "°C": [200, 300, 400], "forward": {"rev-vdW-DF2_zero_point_change_to_the_top_eV": -0.15, "rev-vdW-DF2_prefactor_over_the_top_at_300_°C_per_s": "9.1e+11", "log10_rate_constant_per_s": {"rev-vdW-DF2": [7.3, 8.1, 8.7], "r²SCAN+rVV10": [7.4, 8.2, 8.8], "optB88-vdW": [6.3, 7.3, 8.1], "RPBE": [5.1, 6.3, 7.2], "range": [2.3, 1.9, 1.6], "range_without_RPBE": [1.1, 0.9, 0.7]}}, "backward": {"rev-vdW-DF2_zero_point_change_to_the_top_eV": -0.01, "rev-vdW-DF2_prefactor_over_the_top_at_300_°C_per_s": "1.6e+13", "log10_rate_constant_per_s": {"rev-vdW-DF2": [-0.1, 2.3, 4.0], "r²SCAN+rVV10": [-1.8, 0.9, 2.8], "optB88-vdW": [0.2, 2.5, 4.1], "RPBE": [0.7, 3.0, 4.5], "range": [2.5, 2.1, 1.7], "range_without_RPBE": [2.0, 1.6, 1.3]}}, "from_the_gas": {"about": "Of an ideal gas that is trapped at every collision, and then either leaves or takes this step, on 15 sites a nm².", "collisions_per_site_and_s_at_10_Pa": [9400.0, 8600.0, 7900.0], "log10_chance_per_collision": {"rev-vdW-DF2": [0.0, 0.0, 0.0], "r²SCAN+rVV10": [0.0, 0.0, 0.0], "optB88-vdW": [0.0, 0.0, 0.0], "RPBE": [-8.1, -7.5, -7.0], "range": [8.1, 7.5, 7.0], "range_without_RPBE": [0.0, 0.0, 0.0]}}}, "in_rev-vdW-DF2": {"apart": {"(CH3)3CNH2*": "N to 1 W", "CH3C(CH2)(CH3)NH2*": "C to 2 W; H to 1 W; N to 1 W", "H*": "H to 3 W"}, "along_the_path": {"before": {"eV_against_the_top_on_the_structures_mesh": -0.58, "parting_C6–H9_Å": 1.11, "bonded": "N to 1 W"}, "top": {"eV_against_the_top_on_the_structures_mesh": 0.0, "parting_C6–H9_Å": 1.5, "bonded": "C to 1 W; H to 1 W; N to 1 W"}, "after": {"eV_against_the_top_on_the_structures_mesh": -0.81, "parting_C6–H9_Å": 2.56, "bonded": "C to 1 W; H to 3 W; N to 1 W"}}, "at_the_top": {"bonds_to_the_slab_Å": {"C6–W(s)": [2.43], "H9–W(s)": [1.83], "N14–W(s)": [2.29]}, "own_bonds_Å": {"C1–C5": 1.54, "C5–C6": 1.53, "C5–C10": 1.53, "C5–N14": 1.51}, "bader_charge_e": -0.31, "bader_charges_e": {"C1": 0.02, "C5": 0.31, "C6": -0.23, "C10": 0.0, "N14": -1.03}, "work_function_eV": {"clean": 5.02, "with_it": 3.91}, "d_band_centre_of_the_bonded_atoms_when_clean_eV": 0.0, "largest_move_of_a_slab_atom_Å": 0.11, "wavenumbers_cm-1": "1062i 59 95 108 161 202 205 234 287 348 371 410 431 487 548 562 737 770 878 900 924 970 1008 1049 1078 1089 1162 1219 1293 1347 1365 1378 1415 1424 1444 1449 1557 1724 2863 2913 2931 2963 2993 2998 3014 3018 3284 3351", "structure_Å": "C1 0.00 0.00 4.58; H2 -0.82 -0.35 5.23; H3 -0.13 1.08 4.42; H4 0.95 -0.17 5.10; C5 -0.03 -0.75 3.24; C6 -1.36 -0.48 2.52; H7 -2.18 -0.97 3.06; H8 -1.57 0.61 2.52; H9 -1.30 -1.55 1.48; C10 0.20 -2.24 3.48; H11 -0.62 -2.65 4.08; H12 0.24 -2.81 2.53; H13 1.15 -2.42 4.00; N14 1.10 -0.22 2.38; H15 1.99 -0.60 2.73; H16 1.17 0.80 2.52; W(s) -1.58 -0.38 0.11; W(s) 1.22 -0.35 0.10"}}, "notes": ["No barrier was sought between the gas and its adsorbed state."], "run_times": ["a search for a fragment's poses with the learned potential PET-MAD (80 atoms): 362 s on 16 vCPUs (AMD EPYC).", "a search for a step's saddles with the learned potential PET-MAD (80 atoms): 921 s on 16 vCPUs (AMD EPYC).", "rev-vdW-DF2 search for a saddle and its ends in our DFT code, with the learned potential PET-MAD choosing the steps, 2 runs (80 atoms): 1,518 to 1,544 s each on 16 vCPUs (AMD EPYC, Intel Xeon).", "rev-vdW-DF2 relaxation of a slab in our DFT code (64 atoms): 78 s on 16 vCPUs (Intel Xeon).", "rev-vdW-DF2 single point on a slab in our DFT code, with a search for lower electronic states, 3 runs (64 to 80 atoms): 122 to 529 s each on 16 vCPUs (AMD EPYC, Intel Xeon).", "r²SCAN+rVV10 single point on a slab in our DFT code, with a search for lower electronic states, 2 runs (64 to 80 atoms): 151 to 361 s each on 16 vCPUs (AMD EPYC, Intel Xeon).", "optB88-vdW single point on a slab in our DFT code, with a search for lower electronic states, 2 runs (64 to 80 atoms): 45 to 140 s each on 16 vCPUs (AMD EPYC, Intel Xeon).", "RPBE single point on a slab in our DFT code, with a search for lower electronic states, 2 runs (64 to 80 atoms): 29 to 81 s each on 16 vCPUs (AMD EPYC, Intel Xeon).", "searches for saddles and their ends with a learned potential, and not DFT (80 atoms): 16 s on one shared H100.", "rev-vdW-DF2 force constants of an adsorbate by finite differences in our DFT code, 3 runs (80 atoms): 1,240 to 1,675 s each on 16 vCPUs (Intel Xeon)."]}